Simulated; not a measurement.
{"formula": "Sr2RhSn2", "space_group": "C2/m", "property": "relaxed structure and formation energy", "method": {"name": "r²SCAN", "program": "dft", "known_error": "On alloys and other crystals with few anions or none in our tests, it missed measured formation enthalpies by 0.05 eV per atom and volumes by 1.5% on average. Its competing phases and elements may have used any of our builds. Put on one zero, their energies agreed within 0.13 meV per atom in nine of ten, but about one magnetic run in fifty ended in another state."}, "notes": ["A learned potential took the relaxation's first steps, and DFT finished it. No distortion of lower symmetry was looked for, except any that an order of spins or orbitals brings, so the crystal may be unstable against one.", "The values with spin–orbit coupling rest on a further run, with no atom moved. All the others leave it out.", "The hull is built from a list of measured and predicted phases of these elements, in the same method. Most of those were relaxed by a learned potential and then loosely by DFT, which in a few left the potential's cell as it was.", "In our tests the cohesive energies of 22 transition metals missed by 0.4 eV per atom on average, and a compound carries its elements' errors in proportion.", "The states at the Fermi level are averaged over about 0.1 eV.", "A label such as Sr1 counts that element's sites, in the structure's order.", "The formation energy is relative to fcc Sr (ferromagnetic in r²SCAN, unlike the real metal; the moments lower that metal by about 8 meV per Sr atom), fcc Rh and grey Sn.", "Our list of phases has no other structure of this formula, so none was compared.", "r²SCAN puts grey tin, the reference for Sn, about 0.1 eV per atom too far below white tin, the metal (against the real difference in Mehl et al., arXiv:2010.07168). So a metal's formation energy can be about 0.1 eV too high for each Sn atom, as our fit to measured intermetallics also finds, with a wide scatter. That changes its energy above the hull only where elemental Sn is a competing phase."], "values": {"formation_energy_eV_per_atom": -0.702, "energy_above_hull_meV_per_atom": 37, "cohesive_energy_eV_per_atom": 3.81, "band_gap_eV": 0.0, "states_at_fermi_level_per_eV_per_atom": 0.51, "unenhanced_sommerfeld_coefficient_mJ_per_K2_per_mol_of_atoms": 1.21, "density_g_per_cm3": 5.96, "volume_Å3_per_atom": 28.72, "magnetic_order": "none", "formation_energy_with_spin_orbit_eV_per_atom": -0.702, "band_gap_with_spin_orbit_eV": 0.0, "states_at_fermi_level_with_spin_orbit_per_eV_per_atom": 0.52, "dimensions_of_bonding": 3, "is_polar": false, "nearest_neighbours_Å": {"Rh–Sn": 2.66, "Sr–Rh": 3.28, "Sr–Sn": 3.36}, "neighbours": {"Sr1": "4 Rh (1 at 3.28, 2 at 3.51 and 1 at 3.75 Å), 7 Sn at 3.38 to 3.67 Å and 4 Sr (1 at 3.77, 2 at 4.09 and 1 at 4.15 Å)", "Sr2": "6 Sn at 3.36 to 3.50 Å, 2 Rh at 3.51 Å and 6 Sr at 3.93 to 4.21 Å", "Rh": "4 Sn (2 at 2.66, 1 at 2.71 and 1 at 2.72 Å) and 6 Sr (1 at 3.28, 4 at 3.51 and 1 at 3.75 Å)", "Sn1": "3 Rh (2 at 2.66 and 1 at 2.72 Å), 6 Sr at 3.39 to 3.67 Å and 2 Sn at 3.50 Å", "Sn2": "1 Rh at 2.71 Å, 1 Sn at 3.00 Å and 7 Sr at 3.36 to 3.50 Å"}, "lowest_mixture_of_other_formulas": [{"formula": "Sr3Rh4Sn4", "space_group": "I-43m", "share_of_atoms": 0.55, "formation_energy_eV_per_atom": -0.705, "structure_is_by_analogy": true}, {"formula": "SrSn", "space_group": "Cmcm", "share_of_atoms": 0.3, "formation_energy_eV_per_atom": -0.795, "structure_is_from": "the Materials Project"}, {"formula": "Sr2Sn", "space_group": "Pnma", "share_of_atoms": 0.15, "formation_energy_eV_per_atom": -0.753, "structure_is_from": "the Materials Project"}], "energy_above_that_mixture_meV_per_atom": 37}, "structure": {"cell": {"a": 11.698, "b": 4.762, "c": 11.553, "beta": 116.82}, "sites": [["Sr", "4i", 0.0087, 0, 0.1669], ["Sr", "4i", 0.1864, 0, 0.6096], ["Rh", "4i", 0.2833, 0, 0.1551], ["Sn", "4i", 0.3172, 0, 0.9375], ["Sn", "4i", 0.4908, 0, 0.6255]], "relaxed_in": "r²SCAN", "before_relaxation": {"source": "a calculated one from the Alexandria database", "space_group": "C2/m", "cell": {"a": 11.715, "b": 4.786, "c": 11.604, "beta": 116.86}, "sites": [["Sr", "4i", 0.0079, 0, 0.1676], ["Sr", "4i", 0.1871, 0, 0.6102], ["Rh", "4i", 0.2824, 0, 0.1555], ["Sn", "4i", 0.3211, 0, 0.9387], ["Sn", "4i", 0.4898, 0, 0.6251]]}}, "notes_on_the_results": {"notes": ["The relaxed crystal is itself among the listed phases, one from Alexandria.", "No lower state came from starting with parallel or opposed spins."]}, "run_times": {"relaxation_and_ground_state": ["The learned potential PET-MAD, first guess at the structure, which DFT may not use (10 atoms): 14 s on 4 vCPUs (AMD EPYC).", "r²SCAN single point, 3 runs (10 atoms): from 16 s (120 k-points, light settings) to 25 s (40 k-points, spin-polarised) on 4 vCPUs (AMD EPYC), summing to 59 s.", "r²SCAN single point, 8 runs: from 8 s (10 atoms, 120 k-points, spin-polarised, light settings) to 21 s (20 atoms, 64 k-points, spin-polarised, light settings) on 16 vCPUs (AMD EPYC), summing to 2.0 min.", "r²SCAN relaxation (10 atoms, 128 k-points, 6 steps): 16 s on 16 vCPUs (AMD EPYC).", "r²SCAN single point with band energies (10 atoms, 192 k-points, bands at 270 k-points): 20 s on 16 vCPUs (AMD EPYC).", "r²SCAN single point with density of states (10 atoms, 100 k-points, 800-point k-mesh for the density of states): 15 s on 16 vCPUs (AMD EPYC).", "r²SCAN+SOC single point with density of states (10 atoms, 100 k-points, 800-point k-mesh for the density of states): 59 s on 16 vCPUs (AMD EPYC).", "Together these used 67 vCPU-minutes."]}}